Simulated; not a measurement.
{"formula": "YAs", "space_group": "Fm-3m", "property": "Seebeck coefficient against doping and temperature", "of": {"carriers": "holes"}, "method": {"name": "Boltzmann equation at a constant relaxation time, on HSE06's bands with spin–orbit coupling, as our own script fitted them to its levels and r²SCAN's", "program": "The DFT code and BoltzTraP2 26.3.1", "known_error": "In our tests on five undoped semimetals at 300 K, it had the wrong sign in two, and missed the measured coefficients by 8 to 79 μV/K, while it gave another, Fe₂VAl, a false gap of about 1 eV. In later tests with the DFT code on ScAs and WSi₂, whose bands overlap by over 1 eV, it had the right signs, and missed their small coefficients by up to 7 μV/K. Our only test on a doped crystal whose bands overlap by over 0.1 eV in r²SCAN was Cu₃SbSe₄, which is really a semiconductor, and there it missed measured coefficients by up to 370 μV/K."}, "notes": ["BoltzTraP2 interpolated the bands from 454 k-points that symmetry leaves distinct, and misses further points near the edges by about 1 meV.", "Each mass is that of one parabolic band with as many holes and the same conductivity or Seebeck coefficient. Those are of the holes alone, and count the undoped crystal's own among them.", "While one sign of carrier conducts, the coefficient depends on how the relaxation time changes with energy, and not on its length. The second set of values has scattering in proportion to the density of states, which in doped crystals missed measurements by more, nearly always falling short, and sometimes had the wrong sign. Among undoped semimetals it had the measured sign in CoSi, NbP, NbAs, TaAs and ScAs, but on r²SCAN's bands not in Fe₂VAl.", "Doping only moves the Fermi level in the static crystal's bands, which is crude at 10²¹ per cm³. Phonon drag and polarons are left out, and whether the crystal can be so doped or so heated isn't calculated."], "caution": "Some of these results are doubtful; see the notes after them.", "values": {"net_doping_per_cm3": [1e+18, 1e+19, 1e+20, 1e+21], "seebeck_coefficient_microvolt_per_K": {"300 K": [-12, -12, -9, 17], "600 K": [-21, -21, -15, 33], "900 K": [-26, -25, -18, 45]}, "seebeck_coefficient_with_scattering_by_density_of_states_microvolt_per_K": {"300 K": [-9, -9, -8, 1], "600 K": [-14, -14, -10, 5], "900 K": [-16, -16, -11, 7]}, "conductivity_over_relaxation_time_1e18_per_ohm_m_s": {"300 K": [53, 53, 50, 79], "600 K": [55, 54, 52, 79], "900 K": [58, 57, 55, 79]}, "undoped_seebeck_coefficient_microvolt_per_K": {"300 K": -12, "600 K": -21, "900 K": -26}, "undoped_seebeck_coefficient_with_scattering_by_density_of_states_microvolt_per_K": {"300 K": -9, "600 K": -14, "900 K": -16}, "undoped_conductivity_over_relaxation_time_1e18_per_ohm_m_s": {"300 K": 53, "600 K": 55, "900 K": 58}, "undoped_carriers_of_each_sign_per_cm3": {"300 K": 2e+20, "600 K": 2.1e+20, "900 K": 2.4e+20}, "fermi_level_below_the_valence_band_top_eV": {"300 K": [0.39, 0.4, 0.44, 0.8], "600 K": [0.4, 0.4, 0.44, 0.79], "900 K": [0.4, 0.4, 0.44, 0.78]}, "conductivity_mass_in_electron_masses": {"300 K": [0.26, 0.26, 0.27, 0.36], "600 K": [0.26, 0.26, 0.27, 0.36], "900 K": [0.27, 0.27, 0.28, 0.36]}, "seebeck_mass_in_electron_masses": {"300 K": [0.34, 0.34, 0.38, 0.57], "600 K": [0.36, 0.36, 0.39, 0.57], "900 K": [0.38, 0.39, 0.41, 0.58]}, "highest_power_factor_over_relaxation_time_1e10_W_per_m_K2_s": {"300 K": 2.3, "600 K": 8.5, "900 K": 16}, "doping_at_that_power_factor_per_cm3": {"300 K": 1e+21, "600 K": 1e+21, "900 K": 1e+21}, "seebeck_coefficient_at_that_power_factor_microvolt_per_K": {"300 K": 17, "600 K": 33, "900 K": 45}, "overlap_of_these_bands_eV": 0.64}, "structure": {"cell": {"a": 5.825}, "sites": [["Y", "4a", 0, 0, 0], ["As", "4b", 0.5, 0.5, 0.5]], "relaxed_in": "r²SCAN", "starting_structure": "a measured one from the Crystallography Open Database"}, "ground_state": {"method": "r²SCAN", "program": "dft", "energy_above_hull_meV_per_atom": 0, "magnetic_order": "none"}, "notes_on_the_results": {"notes": ["The bands are r²SCAN's, corrected by a fit to HSE06's own levels at 58 k-points. Near the edges the fit misses a point that is left out of it by about 1 meV, on average.", "The bands have an overlap of 0.64 eV, against an overlap of 0.68 eV in r²SCAN with spin–orbit coupling. A narrow gap or an overlap can change much with the method, and these results with it.", "Within 0.3 eV of their top, the valence bands have maxima at Γ (one valley, shared by 2 bands).", "If the real crystal has a gap, even HSE06 may leave it too narrow or closed, since the structure was relaxed without one, which can move the bonds that set it.", "The undoped crystal's own electrons and holes change the coefficient by 10 μV/K or more up to 10²⁰ per cm³ at 300 K, up to 10²⁰ at 600 K and up to 10²⁰ at 900 K, and the second set's often at heavier doping and lower temperature too. Those values, of which some even have their sign reversed, hang on the overlap, and on giving electrons and holes the same relaxation time.", "The undoped values hang on the overlap, and the coefficient above all on the assumption that electrons and holes have the same relaxation time.", "The highest power factor is sought among the dopings of 10¹⁷ to 10²¹ per cm³ that give the coefficient the carriers' own sign, and leave the Fermi level within 0.5 eV of the overlap. At 300, 600 and 900 K it is still rising at one of those limits. At 300, 600 and 900 K its coefficient is under 100 μV/K in size, so the carriers' own conduction of heat would leave a poor thermoelectric."]}, "run_times": {"this_property": ["r²SCAN+SOC single point with band energies, 6 runs (2 atoms, 1,024 k-points): from 5 s (bands at 35 k-points) to 14 s (bands at 241 k-points) on 4 vCPUs (AMD EPYC), summing to 50 s.", "Gaussian-process model of a hybrid's correction to the bands, 3 runs: 2 s each on 4 vCPUs (AMD EPYC), summing to 6 s.", "HSE06+SOC single point with band energies, 2 runs (2 atoms, 5×5×5 k-mesh, light settings): 93 s (bands at 20 k-points) and 1.9 min (bands at 28 k-points) on 16 vCPUs (AMD EPYC).", "BoltzTraP2, band interpolation and Boltzmann transport (2 atoms, 4 bands, 454 irreducible k-points): 33 s on 4 vCPUs (AMD EPYC).", "BoltzTraP2, band interpolation and search for valleys (2 atoms, 4 bands, 454 irreducible k-points): 37 s on 4 vCPUs (AMD EPYC).", "Together these used 64 vCPU-minutes."]}}